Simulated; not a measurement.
{"formula": "Ag2Zn2Ga", "space_group": "C2/c", "property": "optical response and colour of a metal", "method": {"name": "r²SCAN", "program": "dft", "known_error": "In our tests on 21 metals, its reflectance near 633 nm missed the measured one by 4 percentage points in the median, but by 19 to 28 in copper, TiN and AuAl₂, and in an earlier test by 38 in VN."}, "notes": ["The spectrum is that of independent particles, without local fields or spin–orbit coupling. The free electrons' damping isn't calculated, but taken as 0.1 eV. The transitions between bands are smeared by 0.1 eV, and their lifetimes, which would smooth peaks and dips, are left out.", "A reflectance is a flat surface's at normal incidence, and the colour is that of its mirror reflection in daylight. They and ε are means over polarisations. The film is free-standing and has that mean ε, and the sunlight is AM1.5G. The sphere is far smaller than the wavelength, and a value for a range is a mean over photon energy. The dip is the lowest clear local minimum from 390 to 750 nm, and its place is only rough.", "r²SCAN puts the filled d bands of Ag too high, so any transitions from them begin too low, in a true metal by some tenths of an eV.", "The lowest plasmon is taken as the first energy at which ε₁ rises through zero with an ε₂ under 2, or under 5 if that zero is sharp. The strongest peak of energy loss can lie far higher. Over 8 eV ε₁ often grazes zero, so the plasmon can be many eV wide, and another zero could have counted. Its energy hasn't been tested against measurement."], "values": {"unscreened_plasma_energy_of_free_electrons_eV": 7.61, "least_unscreened_plasma_energy_over_polarisations_eV": 7.37, "polarisation_of_plasmon_and_onset": "none, as they are those of the mean ε", "lowest_plasmon_eV": 11.83, "interband_onset_eV": null, "reflectance_percent": {"450 nm": 73, "550 nm": 68, "633 nm": 68, "650 nm": 68}, "permittivity_at_633_nm": {"ε1": -12, "ε2": 27}, "dip_in_reflectance": {"wavelength_nm": 600, "reflectance_percent": 68}, "interband_ε2": {"0.5 eV": 45, "0.75 eV": 29, "1 eV": 25, "1.25 eV": 30, "1.5 eV": 29, "2 eV": 26, "3 eV": 13, "5 eV": 2.8}, "plasmonic_quality_−ε1/ε2_at_633_nm": 0.45, "colour_CIELAB": {"L*": 86, "a*": 1, "b*": -3, "C*": 3}, "sunlight_absorbed_by_an_opaque_piece_percent": 26, "daylight_through_a_10_nm_film_percent": 15, "width_of_hyperbolic_range_eV": 0.0, "absorption_of_a_small_sphere_in_water_um2_per_um3": {"400 to 700 nm": 9.6, "700 to 1350 nm": 3.6}, "mean_interband_ε2_from_800_to_2500_nm": 30}, "structure": {"cell": {"a": 9.349, "b": 4.985, "c": 7.192, "beta": 109.93}, "sites": [["Ag", "8f", 0.1924, 0.1586, 0.1511], ["Zn", "8f", 0.1033, 0.338, 0.454], ["Ga", "4e", 0, 0.8121, 0.25]], "relaxed_in": "r²SCAN", "starting_structure": "a calculated one from the Alexandria database"}, "ground_state": {"method": "r²SCAN", "program": "dft", "energy_above_hull_meV_per_atom": 39, "magnetic_order": "none"}, "notes_on_the_results": {"notes": ["The free electrons' plasma energy is 7.61 eV (7.9 at 7° from c, 7.5 nearly perpendicular to the bc plane and 7.4 along b). With the transitions between bands, the lowest plasmon lies at 11.83 eV, where the mean ε₁ rises through zero and ε₂, with the free electrons' part, is 1.2.", "The mean ε₂ of the transitions between bands is already over 1 at 0.3 eV, the lowest energy that is looked at, so no onset is given. A clear window, in which it stays under 1 just above the plasmon, is looked for only where the plasmon lies under 5 eV.", "At 633 nm, depending on the polarisation, the reflectance runs from 64 to 70%, a contrast of 7 points by the unrounded values.", "The absorption of a small sphere of it in water has no strong, clear peak between 0.5 and 5 eV, but rises to 181 μm² per μm³ by 5 eV. The sphere's plasmon needs ε₁ near −3.5 and a small ε₂."]}, "run_times": {"this_property": ["r²SCAN single point with independent-particle optics (10 atoms, 400 k-points, 200-point k-mesh for the optics, 124 bands, k·p interpolation between the k-points): 45 s on 16 vCPUs (AMD EPYC)."]}}